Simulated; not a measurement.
{"formula": "CoPt2Se6", "space_group": "C2/m", "property": "electric field gradients and quadrupole couplings", "method": {"name": "r²SCAN+rVV10", "program": "dft", "known_error": "In our tests on 74 crystals, 83 quadrupole couplings of various elements lay typically 10% from the measured ones, and within 25% four times in five, though small ones can be far off."}, "notes": ["The gradients are for atoms at rest. Vzz is the tensor's principal value of largest size. A coupling is the size of eQVzz/h, for the isotope's tabulated quadrupole moment Q (Stone, IAEA, INDC(NDS)-0833, 2021). A site's number counts its element's sites in the structure's order.", "Spin–orbit coupling is left out, which can move the gradients at and beside Pt. In our tests it moved some heavy elements' by next to nothing, and Bi's in Bi₂Se₃ by over half."], "caution": "Some of these results are doubtful; see the notes after them.", "structure": {"cell": {"a": 11.112, "b": 3.645, "c": 10.197, "beta": 114.15}, "sites": [["Co", "2a", 0, 0, 0], ["Pt", "4i", 0.3371, 0, 0.6711], ["Se", "4i", 0.0035, 0, 0.7695], ["Se", "4i", 0.331, 0, 0.4217], ["Se", "4i", 0.3477, 0, 0.9195]], "relaxed_in": "r²SCAN+rVV10", "starting_structure": "a calculated one from the Alexandria database"}, "values": {"sites": {"Co": {"Vzz_1e21_V_per_m2": 2.78, "asymmetry": 0.57, "Vzz_axis": "at 54° to its shortest bond (to Se)", "isotope": "59Co", "quadrupole_coupling_size_MHz": 28.3, "highest_NQR_line_MHz": 5.85}, "Pt": {"Vzz_1e21_V_per_m2": null}, "Se1": {"Vzz_1e21_V_per_m2": -15.5, "asymmetry": 0.02}, "Se2": {"Vzz_1e21_V_per_m2": -4.15, "asymmetry": 0.03}, "Se3": {"Vzz_1e21_V_per_m2": 10.4, "asymmetry": 0.83}}}, "ground_state": {"method": "r²SCAN+rVV10", "program": "dft", "energy_above_hull_meV_per_atom": 49, "magnetic_order": "none"}, "notes_on_the_results": {"notes": ["In 10²¹ V/m², Vzz comes out as +8.51 (asymmetry 0.14) at Pt. That isn't given as a value, since it's what is left of large parts that cancel, on which our codes have disagreed.", "By Löwdin's projections, Co's d orbitals hold 7.81 electrons, and dxy + dx²−y² − (dxz + dyz)/2 − dz² is +0.03, with z along the axis of Vzz. These counts move charge from anions to cations, so they compare only between sites with like neighbours, and to about 0.03 electron. A positive imbalance makes Vzz more positive, but uneven p orbitals, which aren't counted, often outweigh it.", "At Se1, Se2 and Se3, a coarser mesh of k-points may change the gradient by up to a quarter, or by 0.04 × 10²¹ V/m² where it is small.", "Where the asymmetry is near 1, Vzz's sign and axis say little."]}, "run_times": {"this_property": ["r²SCAN+rVV10 single point with electric field gradients, 2 runs (9 atoms): 24 s (1,080 k-points) and 42 s (2,304 k-points) on 16 vCPUs (AMD EPYC).", "r²SCAN+rVV10 single point (9 atoms, 540 k-points): 21 s on 16 vCPUs (AMD EPYC).", "Together these used 23 vCPU-minutes."]}}